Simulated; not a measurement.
{"formula": "SrIn2S4", "space_group": "Fddd", "property": "effective masses", "method": {"name": "r²SCAN+rVV10 without spin–orbit coupling or phonons, as the bare bands' conductivity masses, averaged over each edge's carriers at 300 K", "program": "The DFT code and BoltzTraP2 26.3.1", "known_error": "In our tests against HSE06 with spin–orbit coupling, r²SCAN's mean masses were 8% off for the electrons of 12 semiconductors and 13% off for the holes of nine, which were mostly too light."}, "notes": ["A carrier's mass is the harmonic mean over directions.", "The distance to the next band is the least at one k-point, among the states within 0.1 eV of the edge.", "Coordinates of k are in the reciprocal axes of the conventional cell.", "The remaining notes are on the crystal's structure and ground state.", "The gap in r²SCAN+rVV10 is typically 20 to 30% too narrow, by our tests."], "structure": {"origin_choice": 2, "cell": {"a": 13.066, "b": 20.901, "c": 21.098}, "sites": [["Sr", "8a", 0.125, 0.125, 0.125], ["Sr", "8b", 0.125, 0.125, 0.625], ["Sr", "16f", 0.125, 0.3717, 0.125], ["In", "32h", 0.0911, 0, 0.9464], ["In", "32h", 0.1242, 0.2507, 0.488], ["S", "32h", -0.0011, 0.0895, 0.9997], ["S", "32h", 0.006, 0.0016, 0.1565], ["S", "32h", 0.0014, 0.0888, 0.5], ["S", "32h", 0.0182, -0.0014, 0.6628]], "relaxed_in": "r²SCAN+rVV10", "starting_structure": "a measured one from the Crystallography Open Database"}, "values": {"electron_mass_mₑ": 0.3, "electron_masses_by_direction_mₑ": {"along a": 0.2, "along c": 0.39, "along b": 0.4}, "electron_density_of_states_mass_mₑ": 0.3, "effective_density_of_conduction_states_at_300_K_per_cm3": 4.2e+18, "conduction_bottom_at": "Γ", "distance_to_the_next_conduction_band_eV": 0.49, "hole_mass_mₑ": 1.2, "hole_masses_by_direction_mₑ": {"along b": 0.61, "along a": 2.3, "along c": 2.6}, "hole_density_of_states_mass_mₑ": 2.2, "effective_density_of_valence_states_at_300_K_per_cm3": 8.1e+19, "valence_top_at": "near k = (0, 0, 0.67)", "distance_to_the_next_valence_band_eV": 0.0}, "ground_state": {"method": "r²SCAN+rVV10", "program": "dft", "energy_above_hull_meV_per_atom": 0, "magnetic_order": "none"}, "run_times": {"this_property": ["r²SCAN+rVV10 single point with band energies, 7 runs (56 atoms, 2×2×2 k-mesh): from 16 s (bands at 1 k-point) to 8.4 min (bands at 320 k-points) on 16 vCPUs (AMD EPYC), summing to 27 min.", "BoltzTraP2, band interpolation and Boltzmann transport (56 atoms, 16 bands, 480 irreducible k-points): 6 s on 4 vCPUs (Intel Xeon).", "Together these used 7.2 vCPU-hours."]}}